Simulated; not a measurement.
{"formula": "Ag5InF8", "space_group": "C2/m", "property": "dielectric response", "method": {"name": "r²SCAN perturbation theory, at 0 K", "program": "dft"}, "notes": ["In our tests on crystals that have gaps under 1.5 eV and no Pb or Bi, the electronic permittivity was up to 40% off.", "The indices and the reflectance, at normal incidence, hold well below the gap and above the vibrations, and the polarisability is by Clausius and Mossotti's relation. A single permittivity is a mean over directions, and the single index and the reflectance follow from the mean electronic permittivity. The principal indices are listed lowest first, and the birefringence is their spread.", "Tensors have x along a and y in the plane of a and b, and a Born tensor is that of the atom at its site's listed position, with a row for each direction of the field. An element's sites are numbered in the structure's order.", "The listed frequencies are harmonic, at Γ and transverse, with each degenerate set given once, and a negative one is imaginary. Stability away from Γ wasn't calculated.", "The remaining notes are on the crystal's structure and ground state.", "r²SCAN puts Cu's and Ag's filled d levels too high, so such a compound's gap is typically 1 to 2 eV too narrow, and can close."], "caution": "Some of these results are doubtful; see the notes after them.", "structure": {"cell": {"a": 9.664, "b": 7.501, "c": 7.235, "beta": 123.35}, "sites": [["Ag", "2a", 0, 0, 0], ["Ag", "4e", 0.25, 0.25, 0], ["Ag", "4i", 0.3977, 0, 0.5967], ["In", "2c", 0, 0, 0.5], ["F", "4i", 0.2465, 0, 0.7699], ["F", "4i", 0.2899, 0, 0.2132], ["F", "8j", 0.0499, 0.1884, 0.332]], "relaxed_in": "r²SCAN", "starting_structure": "a calculated one from the Alexandria database"}, "values": {"static_permittivity": null, "electronic_permittivity": 3.12, "ionic_permittivity": null, "refractive_index": 1.77, "principal_refractive_indices": [1.747, 1.768, 1.784], "birefringence": 0.037, "reflectance_below_the_gap": 0.077, "electronic_polarisability_Å3_per_formula_unit": 21.6, "static_permittivity_tensor": null, "electronic_permittivity_tensor": [[3.13, 0, 0], [0, 3.05, 0], [0, 0, 3.18]], "born_charges_e": [{"site": "Ag1", "mean": 1.34, "tensor": [[1.5, 0, 0.01], [0, 0.96, 0], [0.12, 0, 1.56]]}, {"site": "Ag2", "mean": 1.29, "tensor": [[0.85, 0.05, 0.05], [0.07, 1.56, -0.04], [0.02, -0.03, 1.45]]}, {"site": "Ag3", "mean": 1.37, "tensor": [[1.34, 0, -0.03], [0, 1.48, 0], [0.03, 0, 1.27]]}, {"site": "In", "mean": 3.14, "tensor": [[3.0, 0, -0.01], [0, 2.99, 0], [-0.12, 0, 3.43]]}, {"site": "F1", "mean": -1.21, "tensor": [[-1.28, 0, 0.08], [0, -1.03, 0], [0.05, 0, -1.32]]}, {"site": "F2", "mean": -1.22, "tensor": [[-1.1, 0, -0.18], [0, -1.13, 0], [-0.19, 0, -1.42]]}, {"site": "F3", "mean": -1.23, "tensor": [[-1.03, -0.05, 0.04], [-0.11, -1.43, 0.06], [0.05, 0.02, -1.24]]}], "infrared_active_frequencies_cm-1": [-18, 31, 37, 46, 47, 61, 63, 73, 99, 120, 129, 135, 148, 181, 189, 196, 201, 221, 257, 268, 298, 411, 416, 438], "permittivity_that_each_adds": null, "other_optical_frequencies_cm-1": [42, 49, 85, 100, 133, 136, 141, 165, 221, 249, 270, 312, 344, 353, 463], "highest_polar_longitudinal_frequency_cm-1": 458}, "ground_state": {"method": "r²SCAN", "program": "dft", "energy_above_hull_meV_per_atom": 42, "magnetic_order": "none"}, "notes_on_the_results": {"notes": ["The least direct gap is only 0.90 eV in r²SCAN, whose gaps are usually too narrow, so the electronic permittivity and the figures that grow with it may be too large. In our tests r²SCAN's ε∞ was 7% above measurement in GaAs, but 29% in Cu₂O, whose band edge has d states.", "The static permittivity is too unsure to count as a result. A polar vibration, at 18i cm⁻¹, is too near zero to tell whether the crystal would distort, since for such a vibration a real frequency under 20 cm⁻¹ can't be told from an imaginary one. From the electrons and the real vibrations alone, the static permittivity would be 8.69 along b, and from 8.78 to 9.83 in the plane of a and c, with a mean of 9.10.", "The lowest optical vibration's kinetic energy is 89% Ag, and the highest one's 100% F.", "By site, the lowest vibration's kinetic energy is 70% Ag2 and 18% Ag1.", "The structure's symmetry forbids piezoelectricity.", "The remaining notes are on the crystal's structure and ground state.", "Another structure of this formula, one built by analogy with a form of ErAg₅F₈, in space group I-4, lies 28 meV per atom below the crystal."], "on_the_method": {"known_error": "In our tests against measurements, in r²SCAN, electronic permittivities under 5, in transition metals' compounds, were typically 10% off (4 crystals)."}}, "run_times": {"this_property": ["r²SCAN DFPT Γ-point phonons, permittivity and Born charges with their ground state (14 atoms, 100 k-points, further k-points of its own for the field's response): 1.9 min on 16 vCPUs (AMD EPYC)."]}}